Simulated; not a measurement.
{"formula": "Sr2Zn3As2O2", "space_group": "I4/mmm", "property": "relaxed structure and formation energy", "method": {"name": "r²SCAN", "program": "dft", "known_error": "On compounds other than oxides and halides in our tests, it missed measured formation enthalpies by 0.06 eV per atom and volumes by 1.6% on average. Its competing phases and elements may have used one too. Put on one zero, their energies agreed within 0.13 meV per atom in nine of ten, but about one magnetic run in fifty ended in another state."}, "notes": ["The hull is built from a list of measured and predicted phases of these elements, in the same method. Most of those were relaxed by a learned potential and then loosely by DFT, which in a few left the potential's cell as it was.", "A label such as Zn1 counts that element's sites, in the structure's order.", "The formation energy is relative to fcc Sr (ferromagnetic in r²SCAN, unlike the real metal; the moments lower that metal by about 8 meV per Sr atom), hcp Zn, black As (not its usual form) and O₂ molecules.", "Our list of phases has no other structure of this formula, so none was compared.", "The relaxed crystal is itself among the listed phases, one from the Materials Project.", "The gap of an oxide of Zn, Cd, In or tetravalent Sn in r²SCAN is often half the real one."], "caution": "Some of these results are doubtful; see the notes after them.", "values": {"formation_energy_eV_per_atom": -1.489, "energy_above_hull_meV_per_atom": 0, "cohesive_energy_eV_per_atom": 3.65, "band_gap_eV": 1.07, "gap_is_direct": false, "least_direct_gap_eV": 1.12, "density_g_per_cm3": 5.81, "volume_Å3_per_atom": 17.56, "magnetic_order": "none", "dimensions_of_bonding": 3, "is_polar": false, "nearest_neighbours_Å": {"Zn–O": 2.04, "Zn–As": 2.55, "Sr–O": 2.6}, "neighbours": {"Sr": "4 O at 2.60 Å, 1 Sr at 3.22 Å, 4 As at 3.30 Å and 4 Zn at 3.30 Å [SrO₄As₄ square antiprism]", "Zn1": "4 O at 2.04 Å and 2 As at 3.21 Å [ZnO₄As₂ octahedron, uneven bonds]", "Zn2": "4 As at 2.55 Å and 4 Zn at 2.89 Å [ZnAs₄ tetrahedron]", "As": "5 Zn (4 at 2.55 and 1 at 3.21 Å) and 4 Sr at 3.30 Å", "O": "2 Zn at 2.04 Å (180° apart) and 4 Sr at 2.60 Å"}, "lowest_mixture_of_other_formulas": [{"formula": "SrZn2As2", "space_group": "P-3m1", "share_of_atoms": 0.556, "formation_energy_eV_per_atom": -0.815, "structure_is_from": "the Materials Project"}, {"formula": "SrZnO2", "space_group": "Pnma", "share_of_atoms": 0.444, "formation_energy_eV_per_atom": -2.323, "structure_is_from": "the Materials Project"}], "energy_above_that_mixture_meV_per_atom": -4}, "structure": {"cell": {"a": 4.081, "c": 18.977}, "sites": [["Sr", "4e", 0, 0, 0.4153], ["Zn", "2a", 0, 0, 0], ["Zn", "4d", 0, 0.5, 0.25], ["As", "4e", 0, 0, 0.1693], ["O", "4c", 0, 0.5, 0]], "relaxed_in": "r²SCAN", "before_relaxation": {"source": "a calculated one from the Materials Project", "space_group": "I4/mmm", "cell": {"a": 4.132, "c": 19.12}, "sites": [["Sr", "4e", 0, 0, 0.4149], ["Zn", "2a", 0, 0, 0], ["Zn", "4d", 0, 0.5, 0.25], ["As", "4e", 0, 0, 0.1683], ["O", "4c", 0, 0.5, 0]]}}, "notes_on_the_results": {"notes": ["A learned potential took the relaxation's first steps, and DFT finished it. Its relaxation looked for no distortion of lower symmetry, except any that an order of spins or orbitals brings. A separate calculation of its harmonic phonons, in the same method, gave an imaginary mode. That may mean that the crystal would distort at 0 K. These values are for the structure as given.", "Through its 4 As and 4 O, Sr shares faces with 5 Sr and 4 Zn, edges with 4 Zn, and corners with 8 Sr and 8 Zn. Through its 2 As and 4 O, Zn1 shares faces with 8 Sr, and corners with 12 Zn (Zn–O/As–Zn 127 to 180°). Through its 4 As, Zn2 shares edges with 4 Sr and 4 Zn, and corners with 8 Sr and 8 Zn (Zn–As–Zn 106 to 127°).", "No moments survive from a start with parallel spins.", "The band gap is indirect, from Γ to the zone-boundary point k = (0, 0, 1). The least direct gap lies at the zone-boundary point k = (0, 0, 1). Here k is in the reciprocal axes of the conventional cell."]}, "run_times": {"relaxation_and_ground_state": ["The learned potential PET-MAD, first guess at the structure, which DFT may not use (9 atoms): 13 s on 4 vCPUs (AMD EPYC).", "r²SCAN single point, 2 runs (9 atoms): 8 s (243 k-points) and 10 s (64 k-points, spin-polarised) on 4 vCPUs (AMD EPYC).", "r²SCAN relaxation (9 atoms, 64 k-points, 6 steps): 10 s on 4 vCPUs (AMD EPYC).", "r²SCAN single point with band energies, 6 runs (9 atoms, 64 k-points): from 6 s (bands at 3 k-points) to 12 s (bands at 55 k-points) on 4 vCPUs (AMD EPYC), summing to 46 s.", "Together these used 5.8 vCPU-minutes."]}}